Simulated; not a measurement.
{"material": "amorphous SiO₂/largely crystalline HfO₂ with an oxide layer of 75% Nb and 25% Th", "family": "dipole layers between amorphous silica and largely crystalline hafnia", "design": {"dopant": "Nb", "codopant": "Th", "share": 25}, "added_cations_1e14_per_cm2": {"Nb": 5.44, "Th": 1.81}, "method": "Learned potentials made this structure. NEP89 quenched the two films, and PET-MAD relaxed them, and then, with every mass set to 25 u, melted the middle of the stack at 5000 K, held it at 3200 K for 4.5 ps, cooled it to 1400 K in 9 ps and then to 100 K, and relaxed it. r²SCAN at 500 eV (PAW, Γ point, dipole correction) then relaxed it for up to 12 steps, towards 0.12 eV/Å. Atoms tagged 0 stayed where the potentials put them, and those tagged 2 moved as one body. The undoped stacks' and crystalline oxides' values were calculated beforehand in the DFT code, with the same PAW files. A threshold shift is the vacuum step of a blank, which is the same stack with a layer of HfO₂, less this stack's.", "check_against_measurements": "This method missed its check: for six elements, differences between mean shifts were 0.32 V off, where 0.25 was allowed and predicting no change gives 0.44. That supports a large change's direction, and not its size. The other quantities are unchecked. No measured shift was compared for Nb. No measured shift was compared for Th.", "limits": "There is no silicon channel, gate metal or fixed charge, and the layer was put at the interface by hand. The potentials have no explicit long-range electrostatics. PET-MAD's energies favour large dipoles more than r²SCAN's do, so it probably exaggerates differences between layers. The slab's free faces can set its gap. The melt's height is fixed by an assumed volume for each oxide, which the added thickness mostly repeats.", "note": "This is one small glass. Its step scatters from glass to glass by 0.6 to 1.2 V, depending on the layer, so only the mean of many is a prediction. A state's shares are as the DFT code divides it among the atoms, and another division would give other shares.", "zero_of_the_shifts": "The blank only adds HfO₂ to HfO₂, which should shift nothing, yet its vacuum step lies 0.26 ± 0.05 V from that of the stack with no layer, for an unknown cause. So the zero of these shifts is unsure by about that much, and those from the blank were mostly more negative than the measured ones. This layer's mean shift is negative from the blank and positive from the stack with no layer, so the calculation doesn't show which way it moves a threshold.", "threshold_shift_of_all_cells_V": {"mean": -0.131, "standard_error": 0.058, "cells": 126, "mean_from_the_stack_with_no_layer": 0.15}, "r2SCAN": {"vacuum_step_hafnia_less_silica_eV": -1.275, "slab_gap_eV": 3.369, "highest_filled_state_shares": {"O": 0.95, "Si": 0.0, "Hf": 0.04, "Nb": 0.01, "Th": 0.01}, "lowest_empty_state_shares": {"O": 0.33, "Si": 0.01, "Hf": 0.02, "Nb": 0.62, "Th": 0.01}, "threshold_shift_V": 0.008, "largest_force_left_eV_per_angstrom": 0.093, "dopants": {"Nb": {"effective_coordination_number": 5.13, "oxygen_bond_angstrom": 1.954, "share_of_its_oxygens_on_Si": 0.3, "share_of_its_oxygens_on_Hf": 0.56}, "Th": {"effective_coordination_number": 6.04, "oxygen_bond_angstrom": 2.364, "share_of_its_oxygens_on_Si": 0.08, "share_of_its_oxygens_on_Hf": 0.69}}, "Si_O_Si_bridges": 44, "oxygens_on_one_Si": 8, "O_O_bonds": 0}, "structure_from_the_learned_potentials": {"cell_angstrom": [10.5, 10.5, 30.0], "elements": "O O Si O O O O O O Si Si O Si Si Si O O O Si O O O Si O O O Si Si O O Si O O O Si O Si O O Si O O O O O Si O Si O Si Si O O Si Si Si O O O O O Si O O O O Si Si O O O O Hf O O Hf Hf O O Hf O O O Hf O O O O O O O O O Hf O O O Hf Hf O O Hf O Hf O O Hf O Hf O Hf O O O Hf O Hf Hf O O O O O Hf Hf O Hf Hf Hf Hf O O O O O O Hf O O O O Hf O O O O O O Nb O Nb O Nb Nb Nb O Th O Th O O Nb O O O O O O O O O", "tags": "011110111000001011111011111000010110111000100010011000110110111011010101211221211111222112112222112221111222212121111222221121121111112211222222111111111111111111111111111", "positions_angstrom": [[4.499, 5.243, 8.189], [3.787, 5.537, 12.843], [9.276, 4.893, 12.863], [7.735, 10.23, 11.372], [2.569, 5.788, 9.882], [5.368, 9.921, 8.019], [8.561, 5.601, 11.566], [10.098, 1.298, 12.206], [9.854, 5.834, 14.062], [0.792, 3.009, 8.84], [7.914, 2.068, 6.565], [8.447, 5.785, 8.699], [2.76, 0.124, 5.825], [0.438, 2.083, 6.055], [8.923, 6.399, 10.178], [2.792, 8.955, 5.412], [2.13, 5.372, 14.917], [0.038, 6.505, 10.053], [2.425, 6.115, 13.499], [8.004, 8.554, 13.37], [2.022, 8.062, 10.922], [0.823, 3.657, 5.67], [2.766, 9.472, 11.05], [6.023, 1.15, 10.007], [10.097, 9.197, 12.031], [7.967, 2.355, 11.293], [4.943, 1.812, 13.717], [3.788, 9.513, 8.213], [1.086, 4.467, 8.121], [6.609, 2.054, 5.56], [2.963, 7.455, 6.242], [3.618, 9.553, 12.433], [4.731, 3.863, 5.935], [6.024, 2.69, 14.635], [3.429, 4.516, 9.362], [4.02, 1.155, 5.407], [4.479, 4.229, 12.181], [1.352, 6.022, 12.291], [5.914, 1.122, 12.614], [8.201, 5.135, 7.242], [9.337, 1.757, 5.812], [6.716, 5.608, 6.673], [10.233, 3.835, 12.1], [8.079, 3.522, 7.27], [2.84, 0.066, 7.444], [6.01, 0.874, 8.435], [4.434, 4.158, 10.586], [5.057, 2.26, 6.093], [9.622, 5.495, 6.472], [9.578, 2.554, 11.379], [6.914, 1.106, 11.344], [3.342, 8.028, 7.72], [1.396, 0.926, 5.365], [5.08, 5.308, 6.66], [1.485, 6.57, 10.757], [6.718, 4.009, 13.944], [7.493, 1.018, 7.756], [1.603, 0.101, 11.041], [9.072, 8.781, 16.863], [1.676, 6.366, 6.259], [2.415, 3.152, 9.409], [8.51, 8.905, 11.841], [10.128, 2.679, 9.855], [4.261, 6.503, 5.862], [3.7, 9.68, 9.796], [7.109, 0.094, 15.797], [0.707, 5.04, 6.609], [0.521, 0.01, 12.244], [0.707, 1.94, 7.637], [6.046, 4.326, 12.524], [5.08, 1.998, 7.706], [3.96, 2.878, 12.952], [9.04, 4.687, 23.096], [5.158, 5.82, 17.267], [5.3, 9.011, 17.997], [3.788, 2.1, 24.202], [7.288, 2.101, 24.204], [5.783, 2.043, 20.728], [5.537, 6.05, 24.577], [3.693, 0.149, 17.081], [3.772, 0.368, 19.078], [5.324, 10.059, 20.988], [0.939, 6.937, 16.617], [7.198, 6.649, 20.503], [0.284, 8.824, 22.82], [9.041, 3.245, 24.626], [3.788, 8.823, 22.817], [5.597, 5.02, 20.952], [0.159, 8.2, 19.326], [3.792, 6.101, 22.618], [9.095, 0.068, 20.921], [2.166, 10.168, 20.95], [7.282, 8.822, 22.819], [9.033, 9.936, 23.103], [7.286, 6.103, 22.618], [9.034, 0.801, 24.576], [6.865, 3.785, 17.533], [0.559, 8.788, 17.576], [5.536, 9.94, 23.106], [7.292, 3.573, 22.81], [2.037, 3.243, 24.62], [0.423, 0.768, 20.231], [7.815, 4.678, 19.88], [9.065, 3.844, 18.428], [9.038, 6.888, 21.014], [0.288, 6.104, 22.617], [5.541, 4.689, 23.095], [5.537, 0.804, 24.582], [0.285, 7.346, 24.206], [3.931, 3.503, 19.588], [3.786, 7.347, 24.206], [2.449, 7.448, 20.629], [9.032, 8.491, 24.631], [10.332, 2.565, 19.369], [1.66, 3.818, 19.185], [10.484, 5.124, 19.35], [0.437, 6.662, 20.526], [0.286, 2.1, 24.2], [2.036, 6.048, 24.573], [3.79, 3.572, 22.808], [2.036, 0.801, 24.573], [0.284, 0.852, 22.617], [2.599, 7.652, 14.05], [7.183, 0.395, 20.381], [7.283, 7.347, 24.207], [5.017, 7.356, 20.162], [3.713, 5.812, 20.401], [2.036, 9.935, 23.101], [3.708, 8.927, 19.97], [3.791, 1.543, 20.643], [0.436, 0.21, 18.282], [1.914, 2.219, 20.506], [0.715, 3.914, 17.281], [1.936, 4.902, 20.99], [3.794, 0.852, 22.619], [2.036, 8.49, 24.629], [6.06, 3.598, 19.515], [7.538, 0.055, 18.311], [7.284, 0.853, 22.62], [0.288, 3.573, 22.806], [5.533, 8.494, 24.635], [2.04, 4.687, 23.095], [9.037, 6.05, 24.575], [5.539, 3.247, 24.621], [6.98, 7.666, 16.11], [7.61, 2.181, 19.143], [7.378, 6.739, 18.429], [2.761, 5.607, 18.567], [0.192, 5.087, 15.713], [8.941, 2.299, 16.812], [2.983, 9.557, 14.257], [8.274, 3.873, 13.661], [6.906, 5.827, 16.656], [8.316, 9.346, 15.14], [7.078, 8.658, 17.982], [2.721, 8.681, 18.1], [3.241, 6.882, 16.685], [1.382, 10.491, 13.61], [0.604, 1.612, 16.158], [8.318, 7.866, 10.589], [7.325, 8.724, 19.899], [7.148, 1.621, 17.183], [5.314, 1.479, 17.218], [0.273, 3.478, 14.859], [8.937, 5.198, 16.712], [1.854, 9.983, 16.004], [2.532, 1.787, 17.107], [4.103, 8.974, 15.694], [6.493, 5.261, 14.918], [4.053, 0.793, 14.606], [9.644, 10.479, 14.878]]}, "structure_after_r2SCAN": {"cell_angstrom": [10.5, 10.5, 30.0], "elements": "O O Si O O O O O O Si Si O Si Si Si O O O Si O O O Si O O O Si Si O O Si O O O Si O Si O O Si O O O O O Si O Si O Si Si O O Si Si Si O O O O O Si O O O O Si Si O O O O Hf O O Hf Hf O O Hf O O O Hf O O O O O O O O O Hf O O O Hf Hf O O Hf O Hf O O Hf O Hf O Hf O O O Hf O Hf Hf O O O O O Hf Hf O Hf Hf Hf Hf O O O O O O Hf O O O O Hf O O O O O O Nb O Nb O Nb Nb Nb O Th O Th O O Nb O O O O O O O O O", "tags": "011110111000001011111011111000010110111000100010011000110110111011010101211221211111222112112222112221111222212121111222221121121111112211222222111111111111111111111111111", "positions_angstrom": [[4.499, 5.243, 8.189], [3.761, 5.341, 12.822], [9.217, 4.85, 12.868], [7.782, 10.213, 11.209], [2.578, 5.735, 9.883], [5.368, 9.921, 8.019], [8.525, 5.562, 11.561], [10.121, 1.261, 12.157], [9.803, 5.815, 14.04], [0.792, 3.009, 8.84], [7.914, 2.068, 6.565], [8.447, 5.785, 8.699], [2.76, 0.124, 5.825], [0.438, 2.083, 6.055], [8.918, 6.354, 10.178], [2.792, 8.955, 5.412], [2.118, 5.282, 14.898], [0.032, 6.442, 10.063], [2.425, 5.978, 13.462], [7.903, 8.529, 13.238], [2.015, 8.002, 10.907], [0.823, 3.657, 5.67], [2.758, 9.41, 11.029], [6.0, 1.163, 10.005], [10.079, 9.148, 11.991], [7.963, 2.325, 11.294], [4.959, 1.668, 13.675], [3.788, 9.513, 8.213], [1.086, 4.467, 8.121], [6.609, 2.054, 5.56], [2.963, 7.455, 6.242], [3.614, 9.481, 12.404], [4.731, 3.863, 5.935], [5.983, 2.594, 14.616], [3.436, 4.479, 9.339], [4.02, 1.155, 5.407], [4.466, 4.062, 12.125], [1.341, 5.926, 12.268], [5.99, 0.978, 12.623], [8.201, 5.135, 7.242], [9.337, 1.757, 5.812], [6.716, 5.608, 6.673], [10.185, 3.796, 12.122], [8.079, 3.522, 7.27], [2.84, 0.066, 7.444], [6.01, 0.874, 8.435], [4.446, 4.063, 10.532], [5.057, 2.26, 6.093], [9.622, 5.495, 6.472], [9.569, 2.524, 11.365], [6.931, 1.064, 11.312], [3.342, 8.028, 7.72], [1.396, 0.926, 5.365], [5.08, 5.308, 6.66], [1.484, 6.508, 10.751], [6.652, 3.938, 13.932], [7.493, 1.018, 7.756], [1.597, 0.037, 10.999], [9.018, 8.739, 16.7], [1.676, 6.366, 6.259], [2.412, 3.121, 9.385], [8.494, 8.882, 11.75], [10.12, 2.695, 9.849], [4.261, 6.503, 5.862], [3.707, 9.644, 9.794], [6.997, 0.021, 15.717], [0.707, 5.04, 6.609], [0.513, -0.048, 12.198], [0.707, 1.94, 7.637], [6.029, 4.16, 12.476], [5.08, 1.998, 7.706], [3.966, 2.676, 12.848], [8.851, 4.614, 22.968], [5.123, 5.722, 17.293], [5.273, 9.099, 17.811], [3.599, 2.027, 24.073], [7.099, 2.028, 24.075], [5.635, 1.997, 20.563], [5.348, 5.976, 24.448], [3.644, 0.102, 16.984], [3.539, 0.277, 18.968], [5.116, 10.026, 20.861], [0.85, 6.837, 16.509], [7.031, 6.607, 20.364], [0.095, 8.751, 22.692], [8.852, 3.172, 24.497], [3.599, 8.75, 22.688], [5.411, 4.943, 20.815], [0.02, 8.142, 19.192], [3.603, 6.028, 22.489], [8.921, -0.001, 20.804], [1.958, 10.062, 20.849], [7.093, 8.749, 22.69], [8.844, 9.863, 22.975], [7.097, 6.03, 22.489], [8.845, 0.728, 24.447], [6.812, 3.72, 17.376], [0.487, 8.725, 17.456], [5.347, 9.866, 22.978], [7.104, 3.5, 22.681], [1.848, 3.169, 24.491], [0.254, 0.69, 20.105], [7.618, 4.636, 19.74], [8.933, 3.764, 18.336], [8.855, 6.87, 20.891], [0.1, 6.03, 22.488], [5.352, 4.616, 22.966], [5.348, 0.731, 24.454], [0.096, 7.273, 24.078], [3.756, 3.424, 19.463], [3.598, 7.274, 24.078], [2.255, 7.357, 20.557], [8.843, 8.418, 24.502], [10.156, 2.492, 19.327], [1.507, 3.728, 19.104], [10.318, 5.059, 19.26], [0.253, 6.604, 20.407], [0.098, 2.027, 24.071], [1.847, 5.974, 24.444], [3.602, 3.498, 22.679], [1.847, 0.728, 24.444], [0.095, 0.779, 22.488], [2.617, 7.528, 13.968], [7.028, 0.336, 20.246], [7.094, 7.274, 24.079], [4.817, 7.302, 19.992], [3.546, 5.742, 20.292], [1.847, 9.861, 22.972], [3.484, 8.859, 19.918], [3.664, 1.472, 20.518], [0.351, 0.152, 18.149], [1.771, 2.112, 20.387], [0.551, 3.816, 17.222], [1.767, 4.816, 20.877], [3.605, 0.779, 22.49], [1.847, 8.417, 24.5], [5.884, 3.539, 19.322], [7.572, 0.018, 18.203], [7.095, 0.78, 22.491], [0.1, 3.499, 22.677], [5.344, 8.421, 24.506], [1.851, 4.613, 22.966], [8.848, 5.976, 24.446], [5.35, 3.174, 24.492], [6.905, 7.616, 15.996], [7.474, 2.142, 19.025], [7.323, 6.745, 18.312], [2.599, 5.514, 18.46], [0.126, 5.044, 15.679], [8.866, 2.228, 16.709], [2.949, 9.431, 14.21], [8.222, 3.851, 13.701], [6.855, 5.777, 16.586], [8.217, 9.296, 15.005], [7.017, 8.66, 17.835], [2.631, 8.527, 18.028], [3.194, 6.753, 16.639], [1.362, 10.415, 13.572], [0.526, 1.539, 15.993], [8.311, 7.823, 10.53], [7.136, 8.699, 19.781], [7.078, 1.56, 17.065], [5.238, 1.469, 17.266], [0.283, 3.45, 14.776], [8.833, 5.159, 16.622], [1.784, 9.863, 15.935], [2.465, 1.728, 16.912], [4.021, 8.848, 15.654], [6.331, 5.209, 14.856], [4.086, 0.645, 14.58], [9.508, 10.467, 14.71]]}, "run_times": ["melt and quench of 2 cells with the learned potential PET-MAD, 64 runs (171 atoms): 2,318 to 5,538 s each on 4 vCPUs (AMD EPYC, Intel Xeon).", "r²SCAN relaxation, 128 runs (171 atoms): 137 to 704 s each on 16 vCPUs (AMD EPYC, Intel Xeon).", "HSE06 single point, 4 runs (171 atoms): 494 to 1,164 s each on 16 vCPUs (AMD EPYC, Intel Xeon)."]}